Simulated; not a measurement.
{"formula": "Sr2BeHfS5", "space_group": "Cmc2_1", "property": "relaxed structure and formation energy", "method": {"name": "r²SCAN", "program": "dft", "known_error": "On compounds other than oxides and halides in our tests, it missed measured formation enthalpies by 0.06 eV per atom and volumes by 1.6% on average. Its competing phases and elements may have used any of our builds. Put on one zero, their energies agreed within 0.13 meV per atom in nine of ten, but about one magnetic run in fifty ended in another state."}, "notes": ["A learned potential took the relaxation's first steps, and DFT finished it. No distortion of lower symmetry was looked for, except any that an order of spins or orbitals brings, so the crystal may be unstable against one.", "The values with spin–orbit coupling rest on a further run, with no atom moved. All the others leave it out.", "The hull is built from a list of measured and predicted phases of these elements, in the same method. Most of those were relaxed by a learned potential and then loosely by DFT, which in a few left the potential's cell as it was.", "In our tests the cohesive energies of 22 transition metals missed by 0.4 eV per atom on average, and a compound carries its elements' errors in proportion.", "A label such as Sr1 counts that element's sites, in the structure's order.", "Our list of phases has no other structure of this formula, so none was compared.", "The gap in r²SCAN is typically 20 to 30% too narrow, by our tests."], "values": {"formation_energy_eV_per_atom": -1.943, "energy_above_hull_meV_per_atom": 41, "cohesive_energy_eV_per_atom": 5.11, "band_gap_eV": 1.37, "gap_is_direct": false, "least_direct_gap_eV": 1.48, "density_g_per_cm3": 4.37, "volume_Å3_per_atom": 22.07, "magnetic_order": "none", "formation_energy_with_spin_orbit_eV_per_atom": -1.942, "band_gap_with_spin_orbit_eV": 1.36, "least_direct_gap_with_spin_orbit_eV": 1.47, "dimensions_of_bonding": 3, "is_polar": true, "nearest_neighbours_Å": {"Be–S": 2.03, "Hf–S": 2.49, "Sr–S": 2.9}, "neighbours": {"Sr1": "8 S at 2.91 to 3.43 Å", "Sr2": "8 S (7 at 2.90 to 3.28 and 1 at 3.72 Å) [1 more S at 3.98 Å]", "Be": "4 S (1 at 2.03 and 3 at 2.23 Å) [BeS₄ tetrahedron, angles 103 to 118°]", "Hf": "6 S at 2.49 to 2.60 Å [HfS₆ octahedron, angles 85 to 96°]", "S1": "2 Be at 2.23 Å (118° apart), 1 Hf at 2.54 Å and 2 Sr at 3.43 and 3.72 Å", "S2": "2 Hf at 2.57 Å (96° apart) and 3 Sr (2 at 3.12 and 1 at 3.13 Å)", "S3": "1 Be at 2.23 Å, 2 Hf at 2.60 Å and 3 Sr (1 at 3.28 and 2 at 3.33 Å)", "S4": "1 Hf at 2.49 Å and 4 Sr (2 at 2.97 and 2 at 2.98 Å)", "S5": "1 Be at 2.03 Å and 4 Sr (2 at 2.90 and 2 at 2.91 Å)"}, "shortest_distances_of_other_pairs_Å": {"Be–Hf": 3.23, "Sr–Be": 3.63, "Sr–Sr": 3.82, "Be–Be": 3.82, "Hf–Hf": 3.82, "Sr–Hf": 3.97}, "lowest_mixture_of_other_formulas": [{"formula": "SrHfS3", "space_group": "Pnma", "share_of_atoms": 0.556, "formation_energy_eV_per_atom": -2.097, "structure_is_from": "OQMD"}, {"formula": "BeS", "space_group": "F-43m", "share_of_atoms": 0.222, "formation_energy_eV_per_atom": -1.222, "structure_is_from": "the Materials Project"}, {"formula": "SrS", "space_group": "Fm-3m", "share_of_atoms": 0.222, "formation_energy_eV_per_atom": -2.464, "structure_is_from": "the Materials Project"}], "energy_above_that_mixture_meV_per_atom": 41}, "structure": {"cell": {"a": 3.817, "b": 16.973, "c": 12.264}, "sites": [["Sr", "4a", 0, 0.1124, 0], ["Sr", "4a", 0, 0.1207, 0.3564], ["Be", "4a", 0, 0.4372, 0.2579], ["Hf", "4a", 0, 0.1996, 0.6609], ["S", "4a", 0, 0.0499, 0.666], ["S", "4a", 0, 0.2961, 0.0211], ["S", "4a", 0, 0.3104, 0.3045], ["S", "4a", 0, 0.3458, 0.6758], ["S", "4a", 0, 0.4965, 0.4022]], "relaxed_in": "r²SCAN", "before_relaxation": {"source": "a calculated one from the Alexandria database", "space_group": "Cmc2_1", "cell": {"a": 3.822, "b": 17.077, "c": 12.31}, "sites": [["Sr", "4a", 0, 0.113, 0], ["Sr", "4a", 0, 0.1193, 0.3561], ["Be", "4a", 0, 0.4349, 0.2568], ["Hf", "4a", 0, 0.1995, 0.6602], ["S", "4a", 0, 0.0508, 0.6652], ["S", "4a", 0, 0.2961, 0.0204], ["S", "4a", 0, 0.31, 0.3036], ["S", "4a", 0, 0.3455, 0.6757], ["S", "4a", 0, 0.495, 0.4008]]}}, "notes_on_the_results": {"notes": ["Through its 8 S, Sr1 shares faces with 3 Sr, edges with 3 Sr, 2 Be and 3 Hf, and corners with 4 Sr, 2 Be and 3 Hf. Through its 8 S, Sr2 shares faces with 3 Sr, edges with 3 Sr, 2 Be and 3 Hf, and corners with 4 Sr, 1 Be and 3 Hf. Through its 4 S, Be shares edges with 4 Sr and 2 Hf, and corners with 3 Sr and 2 Be (Be–S–Be 118°). Through its 6 S, Hf shares edges with 6 Sr, 2 Be and 2 Hf, and corners with 6 Sr.", "The formation energy is relative to fcc Sr (ferromagnetic in r²SCAN, unlike the real metal; the moments lower that metal by about 8 meV per Sr atom), hcp Be, hcp Hf and orthorhombic S₈.", "No moments survive from a start with parallel spins.", "The band gap is indirect, from Γ to the zone-boundary point k = (0, 1, 0). The least direct gap lies at Γ. Here k is in the reciprocal axes of the conventional cell."]}, "run_times": {"relaxation_and_ground_state": ["The learned potential PET-MAD, first guess at the structure, which DFT may not use (18 atoms): 10 s on 4 vCPUs (AMD EPYC).", "r²SCAN single point, 3 runs (18 atoms): from 18 s (20 k-points) to 75 s (120 k-points) on 4 vCPUs (Intel Xeon), summing to 2.3 min.", "r²SCAN relaxation (18 atoms, 24 k-points, 8 steps): 61 s on 4 vCPUs (Intel Xeon).", "r²SCAN single point with band energies (18 atoms, 24 k-points, bands at 48 k-points): 21 s on 16 vCPUs (Intel Xeon).", "r²SCAN single point with band energies, 2 runs (18 atoms, 24 k-points, bands at 8 k-points): 30 to 33 s each on 4 vCPUs (Intel Xeon).", "r²SCAN+SOC single point with band energies (18 atoms, 20 k-points, bands at 10 k-points): 45 s on 16 vCPUs (Intel Xeon).", "Together these used 36 vCPU-minutes."]}}